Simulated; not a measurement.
{"formula": "Se", "space_group": "Cc", "property": "Bader charges", "method": {"name": "r²SCAN+rVV10, with Bader's analysis of the density", "program": "our DFT code", "known_error": "In our tests on over 100 crystals, our DFT code's and VASP's mean charges of an element differed by 0.01 e in the median, and by about 0.3 e at most, in perchlorates, where our DFT code's match a calculation with all the electrons."}, "notes": ["Sites are numbered by element in the order of the structure's list, and are given only where an element's atoms differ by 0.05 e or more.", "A Bader charge is not an oxidation state: in a salt it's usually smaller, and in an alloy it also counts how the atoms share the space.", "Our own script averages the atoms' charges, and gives any maximum of the density on a bond between two like atoms of a non-metal or metalloid to those atoms."], "caution": "The crystal's structure or ground state is in some doubt; see the notes after the results.", "values": {"mean_charges_e": {"Se": 0.0}, "charges_of_unlike_sites_e": {"Se1": -0.04, "Se2": -0.07, "Se3": 0.22, "Se4": 0.1, "Se5": -0.21}, "mean_basin_volumes_Å3": {"Se": 29.3}}, "structure": {"cell": {"a": 11.924, "b": 7.028, "c": 8.568, "beta": 125.31}, "sites": [["Se", "4a", 0, 0.0793, 0], ["Se", "4a", 0.1255, 0.4354, 0.6866], ["Se", "4a", 0.142, 0.1721, 0.4908], ["Se", "4a", 0.329, 0.3931, 0.9789], ["Se", "4a", 0.3531, 0.0551, 0.6852]], "relaxed_in": "r²SCAN+rVV10", "starting_structure": "a calculated one from the Alexandria database"}, "ground_state": {"method": "r²SCAN+rVV10", "program": "our DFT code", "energy_above_hull_meV_per_atom": 138, "magnetic_order": "none"}, "notes_on_the_results": {"notes": ["The remaining notes are on the crystal's structure and ground state.", "Another structure of this formula, a measured one (COD 9008579) in space group P3_221, lies 138 meV per atom below the crystal.", "At its size, the gap in r²SCAN+rVV10 is typically 20 to 40% too narrow, by our tests, and can be under half the real one."]}, "run_times": {"this_property": ["Our DFT code, r²SCAN+rVV10 single point with Bader charges (10 atoms, 144 k-points): 15 s on 16 vCPUs (AMD EPYC)."]}}